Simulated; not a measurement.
{"formula": "La12Ge6C", "space_group": "R-3", "property": "relaxed structure and formation energy", "method": {"name": "r²SCAN", "program": "dft", "known_error": "On alloys and other crystals with few anions or none in our tests, it missed measured formation enthalpies by 0.05 eV per atom and volumes by 1.5% on average. Its competing phases and elements may have used any of our builds. Put on one zero, their energies agreed within 0.13 meV per atom in nine of ten, but about one magnetic run in fifty ended in another state."}, "notes": ["A learned potential took the relaxation's first steps, and DFT finished it. No distortion of lower symmetry was looked for, except any that an order of spins or orbitals brings, so the crystal may be unstable against one.", "The hull is built from a list of measured and predicted phases of these elements, in the same method. Most of those were relaxed by a learned potential and then loosely by DFT, which in a few left the potential's cell as it was.", "The states at the Fermi level are averaged over about 0.1 eV.", "A label such as La1 counts that element's sites, in the structure's order.", "Our list of phases has no other structure of this formula, so none was compared."], "structure": {"cell": {"a": 12.051, "c": 14.013}, "sites": [["La", "18f", 0.0321, 0.201, 0.3876], ["La", "18f", 0.039, 0.8467, 0.8926], ["Ge", "18f", 0.0065, 0.3965, 0.2511], ["C", "3a", 0, 0, 0]], "relaxed_in": "r²SCAN", "before_relaxation": {"source": "a calculated one from the Alexandria database", "space_group": "R-3", "cell": {"a": 12.054, "c": 13.916}, "sites": [["La", "18f", 0.0327, 0.2008, 0.3871], ["La", "18f", 0.039, 0.8471, 0.8918], ["Ge", "18f", 0.0066, 0.3975, 0.2513], ["C", "3a", 0, 0, 0]]}}, "values": {"formation_energy_eV_per_atom": -0.687, "energy_above_hull_meV_per_atom": 73, "cohesive_energy_eV_per_atom": 4.8, "band_gap_eV": 0.0, "states_at_fermi_level_per_eV_per_atom": 0.9, "unenhanced_sommerfeld_coefficient_mJ_per_K2_per_mol_of_atoms": 2.11, "density_g_per_cm3": 5.98, "volume_Å3_per_atom": 30.92, "magnetic_order": "none", "dimensions_of_bonding": 3, "is_polar": false, "nearest_neighbours_Å": {"La–C": 2.6, "La–Ge": 3.09}, "neighbours": {"La1": "4 Ge at 3.09 to 3.24 Å and 7 La at 3.56 to 4.00 Å", "La2": "1 C at 2.60 Å, 4 Ge at 3.13 to 3.37 Å and 7 La at 3.65 to 4.00 Å", "Ge": "8 La at 3.09 to 3.37 Å", "C": "6 La at 2.60 Å [CLa₆ octahedron]"}, "lowest_mixture_of_other_formulas": [{"formula": "La7Ge3", "space_group": "P6_3mc", "share_of_atoms": 0.497, "formation_energy_eV_per_atom": -0.696, "structure_is_from": "Alexandria"}, {"formula": "La4Ge3", "space_group": "I-43d", "share_of_atoms": 0.266, "formation_energy_eV_per_atom": -0.974, "structure_is_by_analogy": true}, {"formula": "La5Ge2C2", "space_group": "Pbam", "share_of_atoms": 0.237, "formation_energy_eV_per_atom": -0.655}], "energy_above_that_mixture_meV_per_atom": 73}, "notes_on_the_results": {"notes": ["The formation energy is relative to double hcp La, diamond Ge and graphite.", "No lower state came from starting with parallel or opposed spins."]}, "run_times": {"relaxation_and_ground_state": ["The learned potential PET-MAD, first guess at the structure, which DFT may not use (19 atoms): 22 s on 4 vCPUs (Intel Xeon).", "r²SCAN single point (19 atoms, 3×3×3 k-mesh, spin-polarised): 68 s on 4 vCPUs (Intel Xeon).", "r²SCAN single point, 16 runs: from 12 s (19 atoms, 81 k-points, light settings) to 5.8 min (19 atoms, 81 k-points, spin-polarised, light settings) on 16 vCPUs, summing to 27 min.", "r²SCAN relaxation (19 atoms, 81 k-points, 6 steps): 39 s on 16 vCPUs (Intel Xeon).", "r²SCAN single point with band energies (19 atoms, 81 k-points, bands at 78 k-points): 62 s on 16 vCPUs (Intel Xeon).", "Together these used 7.7 vCPU-hours."]}}